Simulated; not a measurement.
{"material": "amorphous SiO₂/largely crystalline HfO₂ with an oxide layer of 50% La and 50% Ta", "family": "dipole layers between amorphous silica and largely crystalline hafnia", "design": {"dopant": "La", "codopant": "Ta", "share": 50}, "added_cations_1e14_per_cm2": {"La": 3.63, "Ta": 3.63}, "method": "Learned potentials made this structure. NEP89 quenched the two films, and PET-MAD relaxed them, and then, with every mass set to 25 u, melted the middle of the stack at 5000 K, held it at 3200 K for 4.5 ps, cooled it to 1400 K in 9 ps and then to 100 K, and relaxed it. r²SCAN at 500 eV (PAW, Γ point, dipole correction) then relaxed it for up to 12 steps, towards 0.12 eV/Å. Atoms tagged 0 stayed where the potentials put them, and those tagged 2 moved as one body. The undoped stacks' and crystalline oxides' values were calculated beforehand in the DFT code, with the same PAW files. A threshold shift is the vacuum step of a blank, which is the same stack with a layer of HfO₂, less this stack's.", "check_against_measurements": "This method missed its check: for six elements, differences between mean shifts were 0.32 V off, where 0.25 was allowed and predicting no change gives 0.44. That supports a large change's direction, and not its size. The other quantities are unchecked.", "limits": "There is no silicon channel, gate metal or fixed charge, and the layer was put at the interface by hand. The potentials have no explicit long-range electrostatics. PET-MAD's energies favour large dipoles more than r²SCAN's do, so it probably exaggerates differences between layers. The slab's free faces can set its gap. The melt's height is fixed by an assumed volume for each oxide, which the added thickness mostly repeats.", "note": "This is one small glass. Its step scatters from glass to glass by 0.6 to 1.2 V, depending on the layer, so only the mean of many is a prediction. A state's shares are as the DFT code divides it among the atoms, and another division would give other shares.", "zero_of_the_shifts": "The blank only adds HfO₂ to HfO₂, which should shift nothing, yet its vacuum step lies 0.26 ± 0.05 V from that of the stack with no layer, for an unknown cause. So the zero of these shifts is unsure by about that much, and those from the blank were mostly more negative than the measured ones.", "threshold_shift_of_all_cells_V": {"mean": -0.384, "standard_error": 0.066, "cells": 128, "mean_from_the_stack_with_no_layer": -0.119}, "r2SCAN": {"vacuum_step_hafnia_less_silica_eV": -0.266, "slab_gap_eV": 3.618, "highest_filled_state_shares": {"Si": 0.0, "O": 0.96, "Hf": 0.03, "Ta": 0.01, "La": 0.01}, "lowest_empty_state_shares": {"Si": 0.02, "O": 0.35, "Hf": 0.02, "Ta": 0.56, "La": 0.04}, "threshold_shift_V": -0.355, "largest_force_left_eV_per_angstrom": 0.074, "dopants": {"La": {"effective_coordination_number": 5.34, "oxygen_bond_angstrom": 2.41, "share_of_its_oxygens_on_Si": 0.24, "share_of_its_oxygens_on_Hf": 0.71}, "Ta": {"effective_coordination_number": 5.12, "oxygen_bond_angstrom": 1.94, "share_of_its_oxygens_on_Si": 0.4, "share_of_its_oxygens_on_Hf": 0.4}}, "Si_O_Si_bridges": 42, "oxygens_on_one_Si": 12, "O_O_bonds": 0}, "structure_from_the_learned_potentials": {"cell_angstrom": [10.5, 10.5, 30.0], "elements": "Si O O Si Si O O O O Si O O O Si O Si O Si O O O O Si O Si Si Si Si O O Si O O O Si Si Si Si O O O O Si O O O Si O O O O O O O O Si O O O O O O O O O Si O Si O Si O Si O O O Hf O O Hf O Hf Hf Hf O O Hf Hf O Hf O O O Hf O Hf O O O O O Hf Hf O O Hf O Hf O O O O O O Hf Hf O O Hf O O O O O Hf O Hf O O O Hf O Hf O O O Hf Hf O O Hf O O O O O O O Ta O O La Ta La O Ta O O Ta O O O O La O O La O O", "tags": "011110101110101011011100011100110011010010000101001111111101111000100001212211212121211222211211112122212211112111122122121122222212211212112121111111111111111111111111", "positions_angstrom": [[6.169, 8.598, 8.618], [1.324, 10.386, 11.484], [9.582, 3.076, 9.983], [10.364, 10.003, 10.858], [6.882, 3.849, 15.265], [3.147, 6.063, 6.858], [2.521, 5.321, 11.223], [7.966, 6.501, 6.115], [5.498, 7.984, 9.958], [9.681, 7.606, 12.002], [3.396, 4.563, 13.598], [3.481, 0.656, 8.278], [7.79, 5.068, 14.627], [1.668, 5.991, 7.549], [5.357, 8.626, 12.465], [1.436, 3.488, 6.249], [7.583, 6.66, 18.993], [5.047, 9.911, 13.421], [7.749, 8.847, 8.809], [9.273, 6.998, 13.433], [4.992, 1.285, 10.28], [1.544, 1.105, 13.977], [9.06, 3.06, 6.595], [9.16, 4.525, 7.239], [2.323, 1.757, 8.466], [9.186, 2.946, 11.562], [3.836, 4.937, 12.09], [1.982, 6.742, 10.648], [2.502, 4.258, 5.236], [5.231, 5.897, 5.458], [8.958, 7.974, 9.414], [9.354, 4.468, 12.195], [0.892, 1.212, 8.987], [1.892, 6.64, 9.028], [4.714, 7.681, 11.326], [7.007, 1.788, 13.172], [6.396, 6.218, 6.602], [2.277, 0.568, 12.64], [6.425, 4.864, 7.54], [9.197, 1.808, 7.628], [7.61, 2.888, 16.33], [5.918, 7.503, 7.458], [6.14, 3.351, 6.962], [2.119, 2.193, 6.913], [5.834, 2.175, 8.032], [2.953, 2.816, 9.526], [3.899, 4.96, 5.886], [3.0, 1.817, 11.953], [10.445, 3.09, 5.655], [4.702, 3.563, 6.213], [0.637, 7.064, 11.497], [3.434, 10.093, 13.258], [10.176, 2.046, 12.457], [7.659, 2.444, 11.829], [4.867, 6.207, 12.04], [3.914, 2.399, 10.783], [4.617, 3.716, 11.377], [9.351, 0.614, 10.213], [7.493, 2.953, 6.08], [3.081, 6.015, 15.681], [8.582, 7.292, 10.85], [10.318, 8.877, 9.646], [8.181, 1.079, 14.056], [9.209, 6.753, 8.446], [0.376, 6.528, 6.628], [5.028, 0.92, 8.697], [7.298, 7.309, 16.39], [9.854, 1.72, 9.111], [5.696, 10.062, 8.197], [9.309, 6.097, 6.998], [1.32, 4.409, 7.609], [2.382, 4.845, 14.865], [7.295, 10.159, 22.946], [9.323, 5.076, 17.267], [2.041, 2.424, 24.712], [5.545, 3.795, 23.236], [10.44, 1.533, 16.284], [5.448, 6.226, 20.761], [3.797, 6.379, 24.339], [1.464, 8.501, 18.48], [2.045, 3.794, 23.239], [2.88, 7.06, 17.768], [9.044, 9.045, 23.239], [5.721, 8.786, 21.077], [5.547, 5.233, 24.762], [7.058, 7.33, 20.753], [1.309, 4.968, 19.528], [7.293, 7.633, 22.755], [0.297, 6.38, 24.339], [0.292, 7.632, 22.754], [9.044, 7.675, 24.712], [2.085, 8.84, 21.066], [4.02, 7.603, 20.694], [5.546, 10.484, 24.762], [8.657, 10.356, 19.214], [6.827, 3.657, 18.922], [10.377, 6.222, 20.016], [9.136, 3.518, 21.057], [2.042, 7.674, 24.714], [8.865, 8.728, 21.016], [2.044, 9.044, 23.24], [7.296, 6.38, 24.338], [3.789, 7.632, 22.756], [5.694, 4.64, 16.01], [0.295, 1.131, 24.337], [0.295, 10.158, 22.948], [0.03, 1.94, 20.627], [2.702, 6.38, 19.852], [1.556, 5.599, 17.693], [4.466, 2.467, 17.124], [0.291, 2.382, 22.752], [1.972, 3.769, 21.11], [6.8, 0.68, 19.634], [9.394, 3.046, 17.202], [5.284, 4.291, 17.99], [9.045, 10.483, 24.762], [3.788, 2.382, 22.753], [7.406, 2.465, 20.509], [0.296, 4.909, 22.949], [2.045, 10.482, 24.763], [9.033, 1.954, 18.821], [5.542, 2.425, 24.708], [1.987, 1.221, 20.87], [3.63, 2.534, 20.694], [2.047, 5.232, 24.764], [3.795, 1.131, 24.337], [9.042, 2.425, 24.708], [3.795, 4.908, 22.949], [5.542, 7.675, 24.71], [9.045, 3.796, 23.236], [4.053, 0.985, 19.526], [7.296, 1.132, 24.335], [3.794, 10.158, 22.949], [8.897, 0.932, 21.068], [0.252, 0.008, 19.546], [5.544, 9.046, 23.238], [2.375, 10.22, 19.517], [7.29, 2.384, 22.752], [4.74, 6.242, 17.824], [0.179, 8.124, 20.245], [9.046, 5.234, 24.762], [3.29, 8.446, 16.331], [7.296, 4.911, 22.946], [7.705, 10.164, 17.352], [9.379, 8.441, 18.628], [10.143, 10.065, 14.614], [0.915, 3.051, 18.568], [10.166, 1.439, 14.355], [3.415, 3.742, 18.907], [2.349, 0.748, 17.533], [5.448, 0.152, 17.851], [9.58, 5.086, 13.929], [1.178, 9.468, 16.262], [0.944, 5.324, 14.271], [8.773, 6.89, 17.504], [5.621, 9.482, 14.87], [5.856, 0.7, 12.857], [2.579, 2.611, 17.42], [3.956, 8.811, 19.041], [6.317, 2.976, 14.025], [3.122, 7.855, 11.025], [5.507, 3.194, 21.128], [5.131, 7.012, 15.462], [9.759, 3.392, 14.816], [9.638, 9.239, 12.109], [8.12, 9.224, 15.204], [2.199, 3.474, 15.779], [9.879, 7.852, 16.208]]}, "structure_after_r2SCAN": {"cell_angstrom": [10.5, 10.5, 30.0], "elements": "Si O O Si Si O O O O Si O O O Si O Si O Si O O O O Si O Si Si Si Si O O Si O O O Si Si Si Si O O O O Si O O O Si O O O O O O O O Si O O O O O O O O O Si O Si O Si O Si O O O Hf O O Hf O Hf Hf Hf O O Hf Hf O Hf O O O Hf O Hf O O O O O Hf Hf O O Hf O Hf O O O O O O Hf Hf O O Hf O O O O O Hf O Hf O O O Hf O Hf O O O Hf Hf O O Hf O O O O O O O Ta O O La Ta La O Ta O O Ta O O O O La O O La O O", "tags": "011110101110101011011100011100110011010010000101001111111101111000100001212211212121211222211211112122212211112111122122121122222212211212112121111111111111111111111111", "positions_angstrom": [[6.169, 8.598, 8.618], [1.304, 10.419, 11.447], [9.552, 3.077, 9.968], [10.351, 10.014, 10.832], [6.831, 3.936, 15.287], [3.147, 6.063, 6.858], [2.521, 5.351, 11.22], [7.966, 6.501, 6.115], [5.491, 7.961, 9.934], [9.675, 7.635, 12.004], [3.381, 4.618, 13.604], [3.481, 0.656, 8.278], [7.768, 5.118, 14.628], [1.668, 5.991, 7.549], [5.338, 8.732, 12.381], [1.436, 3.488, 6.249], [7.439, 6.838, 19.024], [4.999, 9.986, 13.364], [7.749, 8.847, 8.809], [9.26, 7.041, 13.427], [4.965, 1.314, 10.274], [1.476, 1.134, 13.948], [9.06, 3.06, 6.595], [9.16, 4.525, 7.239], [2.323, 1.757, 8.466], [9.138, 3.0, 11.55], [3.83, 4.979, 12.099], [1.975, 6.766, 10.649], [2.502, 4.258, 5.236], [5.231, 5.897, 5.458], [8.962, 7.98, 9.412], [9.344, 4.513, 12.173], [0.892, 1.212, 8.987], [1.892, 6.64, 9.028], [4.697, 7.719, 11.31], [6.93, 1.901, 13.169], [6.396, 6.218, 6.602], [2.225, 0.626, 12.612], [6.425, 4.864, 7.54], [9.197, 1.808, 7.628], [7.572, 2.961, 16.322], [5.918, 7.503, 7.458], [6.14, 3.351, 6.962], [2.119, 2.193, 6.913], [5.834, 2.175, 8.032], [2.959, 2.846, 9.488], [3.899, 4.96, 5.886], [2.93, 1.886, 11.919], [10.445, 3.09, 5.655], [4.702, 3.563, 6.213], [0.634, 7.1, 11.488], [3.39, 10.15, 13.195], [10.11, 2.061, 12.421], [7.597, 2.533, 11.816], [4.85, 6.262, 12.051], [3.894, 2.441, 10.773], [4.602, 3.754, 11.374], [9.324, 0.604, 10.176], [7.493, 2.953, 6.08], [3.028, 6.088, 15.683], [8.586, 7.305, 10.844], [10.319, 8.888, 9.616], [8.102, 1.186, 14.046], [9.209, 6.753, 8.446], [0.376, 6.528, 6.628], [5.028, 0.92, 8.697], [7.23, 7.375, 16.418], [9.854, 1.72, 9.111], [5.696, 10.062, 8.197], [9.309, 6.097, 6.998], [1.32, 4.409, 7.609], [2.343, 4.928, 14.851], [7.086, 10.347, 22.961], [9.209, 5.155, 17.328], [1.832, 2.612, 24.727], [5.336, 3.983, 23.252], [10.346, 1.564, 16.28], [5.264, 6.407, 20.786], [3.588, 6.567, 24.354], [1.312, 8.657, 18.499], [1.836, 3.982, 23.254], [2.749, 7.222, 17.782], [8.835, 9.233, 23.254], [5.515, 8.965, 21.089], [5.338, 5.421, 24.778], [6.862, 7.519, 20.773], [1.139, 5.134, 19.483], [7.084, 7.821, 22.77], [0.088, 6.568, 24.354], [0.083, 7.82, 22.77], [8.835, 7.863, 24.728], [1.898, 9.004, 21.082], [3.821, 7.768, 20.721], [5.337, 10.672, 24.777], [8.48, 10.524, 19.264], [6.653, 3.813, 18.933], [10.209, 6.425, 19.908], [8.948, 3.695, 21.062], [1.833, 7.862, 24.73], [8.665, 8.912, 21.026], [1.835, 9.232, 23.256], [7.087, 6.568, 24.354], [3.58, 7.82, 22.771], [5.66, 4.747, 16.046], [0.086, 1.319, 24.352], [0.086, 10.346, 22.964], [-0.155, 2.108, 20.676], [2.548, 6.51, 19.856], [1.425, 5.762, 17.662], [4.359, 2.607, 17.153], [0.082, 2.57, 22.768], [1.749, 3.94, 21.103], [6.626, 0.875, 19.661], [9.344, 3.122, 17.212], [5.136, 4.455, 18.003], [8.836, 10.671, 24.778], [3.579, 2.57, 22.768], [7.21, 2.65, 20.537], [0.087, 5.097, 22.965], [1.836, 10.67, 24.778], [8.891, 2.107, 18.837], [5.333, 2.613, 24.723], [1.804, 1.392, 20.901], [3.428, 2.724, 20.716], [1.838, 5.42, 24.779], [3.586, 1.319, 24.352], [8.833, 2.613, 24.724], [3.586, 5.096, 22.964], [5.333, 7.862, 24.726], [8.836, 3.984, 23.252], [3.867, 1.172, 19.569], [7.086, 1.319, 24.351], [3.585, 10.346, 22.964], [8.71, 1.112, 21.102], [0.077, 0.16, 19.587], [5.335, 9.234, 23.253], [2.198, 10.394, 19.544], [7.081, 2.572, 22.767], [4.616, 6.413, 17.826], [-0.006, 8.314, 20.248], [8.837, 5.422, 24.778], [3.158, 8.572, 16.327], [7.087, 5.099, 22.962], [7.494, 10.307, 17.396], [9.209, 8.642, 18.638], [10.03, 10.122, 14.587], [0.788, 3.198, 18.512], [10.091, 1.491, 14.326], [3.246, 3.896, 18.897], [2.24, 0.87, 17.554], [5.255, 0.325, 17.899], [9.548, 5.139, 13.915], [1.047, 9.602, 16.285], [0.918, 5.404, 14.235], [8.683, 6.983, 17.578], [5.541, 9.532, 14.814], [5.782, 0.809, 12.848], [2.465, 2.734, 17.424], [3.776, 8.976, 19.062], [6.239, 3.076, 14.038], [3.108, 7.892, 11.002], [5.304, 3.378, 21.14], [5.05, 7.119, 15.507], [9.75, 3.444, 14.785], [9.632, 9.263, 12.082], [8.0, 9.369, 15.333], [2.115, 3.564, 15.759], [9.773, 7.956, 16.282]]}, "run_times": ["melt and quench of 2 cells with the learned potential PET-MAD, 64 runs (168 atoms): 2,310 to 6,753 s each on 4 vCPUs (AMD EPYC, Intel Xeon).", "r²SCAN relaxation, 128 runs (168 atoms): 128 to 709 s each on 16 vCPUs (AMD EPYC, Intel Xeon).", "HSE06 single point, 4 runs (168 atoms): 451 to 754 s each on 16 vCPUs (AMD EPYC)."]}